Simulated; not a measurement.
{"formula": "Am2ON", "space_group": "R-3m", "property": "relaxed structure and formation energy", "method": {"name": "r²SCAN", "program": "dft", "known_error": "On compounds of Pa to Cm in our tests, with or without rVV10, it missed over 50 measured formation enthalpies by 0.07 to 0.08 eV per atom and 147 volumes by 2.2% on average."}, "notes": ["DFT took every step of the relaxation. No distortion of lower symmetry was looked for, except any that an order of spins or orbitals brings, so the crystal may be unstable against one.", "The values with spin–orbit coupling rest on a further run, with no atom moved and the spins started along c. All the others leave it out. With Pa to Cm we haven't tested the coupling's effect on the formation energy against measurement, and it can differ much between functionals and between programs.", "The hull is built from a list of measured and predicted phases of these elements, in the same method. Most of those were relaxed by a learned potential and then loosely by DFT, which in a few left the potential's cell as it was.", "In our tests the cohesive energies of Th to Cm missed by up to 1 eV per atom.", "The density takes Am's mass number as 243.", "The states at the Fermi level are averaged over about 0.1 eV.", "Our list of phases has no other structure of this formula, so none was compared.", "Nearly all the compounds of Am from which the hull is built are copies of like elements' compounds, so a missing competing phase is likelier than usual.", "A partly filled 5f shell has several states in r²SCAN, and a calculation can end in one that is up to 0.1 eV per atom above the lowest, with another gap and another ranking of the magnetic orders. In our tests, r²SCAN's volumes for metals with moments on americium ran from 4 to 15% too large. In our tests against measurement, r²SCAN bound trivalent americium too weakly, by about 0.8 eV for each Am atom, and tetravalent by 0.4. So it can make americium divalent where it really isn't.", "The moments on americium are the spins alone, without the orbital moment. In trivalent americium, the usual kind, the orbital moment cancels the spin, so americium may really have no moment.", "Americium has no stable isotope, so this crystal is radioactive.", "DFT can miss strong correlation in the 5f bands of americium, so the real states at the Fermi level may be quite different.", "r²SCAN can give a metal moments that are too large, or that the real one lacks, and can choose the wrong order."], "caution": "Some of these results are doubtful; see the notes after them.", "values": {"formation_energy_eV_per_atom": -2.104, "energy_above_hull_meV_per_atom": 0, "cohesive_energy_eV_per_atom": 5.16, "band_gap_eV": 0.0, "states_at_fermi_level_per_eV_per_atom": 0.62, "unenhanced_sommerfeld_coefficient_mJ_per_K2_per_mol_of_atoms": 1.47, "density_g_per_cm3": 13.43, "volume_Å3_per_atom": 15.95, "magnetic_order": "ferromagnetic", "kind_of_order_is_decided_in_this_method": true, "net_moment_μB_per_formula_unit": 13.0, "formation_energy_with_spin_orbit_eV_per_atom": -2.148, "band_gap_with_spin_orbit_eV": 0.0, "states_at_fermi_level_with_spin_orbit_per_eV_per_atom": 1.12, "dimensions_of_bonding": 3, "is_polar": false, "nearest_neighbours_Å": {"Am–N": 2.5, "Am–O": 2.53}, "neighbours": {"Am": "3 N at 2.50 Å and 3 O at 2.53 Å [AmN₃O₃ octahedron]", "O": "6 Am at 2.53 Å", "N": "6 Am at 2.50 Å"}, "shortest_distances_of_other_pairs_Å": {"Am–Am": 3.52}, "lowest_mixture_of_other_formulas": [{"formula": "Am3O2N", "space_group": "Pnma", "share_of_atoms": 0.5, "formation_energy_eV_per_atom": -2.339, "structure_is_by_analogy": true}, {"formula": "Am3ON2", "space_group": "Immm", "share_of_atoms": 0.5, "formation_energy_eV_per_atom": -1.846, "structure_is_by_analogy": true}], "energy_above_that_mixture_meV_per_atom": -12}, "structure": {"cell": {"a": 3.557, "c": 17.472}, "sites": [["Am", "6c", 0, 0, 0.2484], ["O", "3a", 0, 0, 0], ["N", "3b", 0, 0, 0.5]], "relaxed_in": "r²SCAN", "before_relaxation": {"source": "a guess, made by putting other elements into another crystal's structure, with its cell estimated from like compounds, by learned potentials and a fit to DFT's volumes", "space_group": "R-3m", "cell": {"a": 3.558, "c": 17.454}, "sites": [["Am", "6c", 0, 0, 0.2483], ["O", "3a", 0, 0, 0], ["N", "3b", 0, 0, 0.5]]}}, "notes_on_the_results": {"notes": ["Through its 3 O and 3 N, Am shares edges with 12 Am, and corners with 6 Am (Am–N/O–Am 180°).", "The formation energy is relative to distorted double hcp Am (antiferromagnetic in r²SCAN, unlike the real metal), O₂ molecules and N₂ molecules.", "The relaxed crystal is itself among the listed phases, one built by analogy with a form of Eu₂ON.", "Spin–orbit coupling's change in the states at the Fermi level is so large that it may come from a sharp peak in the density of states, and is then unreliable."]}, "run_times": {"relaxation_and_ground_state": ["r²SCAN single point, 10 runs (spin-polarised): from 11 s (4 atoms, 196 k-points) to 84 s (8 atoms, 250 k-points, light settings) on 4 vCPUs (Intel Xeon), summing to 7.8 min.", "r²SCAN single point, 2 runs (8 atoms, spin-polarised): 34 s (784 k-points) and 69 s (686 k-points) on 16 vCPUs (Intel Xeon).", "r²SCAN relaxation, 6 runs (spin-polarised): from 26 s (4 atoms, 784 k-points, 4 steps) to 2.1 min (8 atoms, 288 k-points, 7 steps) on 16 vCPUs (Intel Xeon), summing to 8.3 min.", "r²SCAN single point with band energies, 2 runs (4 atoms, 4,000 k-points, spin-polarised): 23 s (bands at 5 k-points) and 27 s (bands at 300 k-points) on 16 vCPUs (Intel Xeon).", "r²SCAN single point with density of states (4 atoms, 2,048 k-points, spin-polarised): 15 s on 16 vCPUs (Intel Xeon).", "r²SCAN+SOC single point with density of states (4 atoms, 2,048 k-points): 2.6 min on 16 vCPUs (Intel Xeon).", "Together these used 4.2 vCPU-hours."]}}